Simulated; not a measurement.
{"film": "amorphous In–Ga oxide (In:Ga = 1:1)", "defect": "one added H", "method": "Plane-wave PAW DFT in VASP 6.6.1, with the potentials In_d, Ga_d_GW, Zn, O and H, at 450 eV, in a periodic amorphous cell of about 72 metal atoms, made self-consistent at the one k-point (¼, ¼, ¼). Each run begins with a rough one in PBEsol, which in a charged cell gives a BRMIX warning, as it starts from neutral atoms. Every run is a single point at a structure that r²SCAN relaxed in our DFT code, in a cell that a learned potential had quenched. A defect's structure is a minimum from a search about one site. It needn't be the lowest there, nor its charge the stable one. The cell has one defect for about 100 O, and a uniform background cancels any charge. Its O are matched to the perfect film's by the least movement, which also names any vacant site, and a distance from the defect is from the nearest of that site and its H. r²SCAN and LAK are meta-GGAs, and HSE06 is a screened hybrid. A quadrupole coupling, as NMR sees it, is C_Q = eQV_zz/h, where V_zz is the largest principal value in size of the electric field gradient at the nucleus, with the atoms at rest and no spin. η is that tensor's asymmetry, from 0 to 1, and near 1 the sign of C_Q means little. Q is 2.85783 for ²H, −25.58 for ¹⁷O, 772 for ¹¹⁵In, 107 for ⁷¹Ga and 122 for ⁶⁷Zn, in mb (Pyykkö, Mol. Phys. 116, 1328, 2018), the last good to 8%. The cores are frozen, so their polarisation is left out. The atoms described are any H, any hydroxyl's O, the nearest metal to any H on metal and, where electrons are trapped, the nearby metal or pair of metals whose spheres gain most s electrons in r²SCAN. Beside an H, those must also match the metals that hold the electrons in our DFT code. If that leaves no O or no metal, the most changed one is added, which is that within 4 Å whose 1s level the defect moves most, up or down. In, Ga and Zn count as bonded to O within 2.65, 2.35 and 2.5 Å, and to H within 2.45, 2.2 and 2.25, and H to O within 1.3.", "film's_making": "The film is modelled by 8 cubic, periodic and stoichiometric cells of 180 atoms, with no surface and no hydrogen of their own. A learned potential cooled each from a melt, at 10 K/ps from 1,900 to 700 K, at no pressure. r²SCAN relaxed the cells to zero pressure, though a cube keeps a shear stress of about 1 GPa, and aged them: it put a vacancy (neutral, and +2) or a proton at each O, or a hydride beside each metal atom, relaxed, undid that and relaxed again, and kept any form that was over 0.04 eV lower with no O–O or metal–metal bond. A wider search can still find lower ones. A sputtered or ALD film isn't made so, and its structure may differ.", "known_errors": "Against PySCF's r²SCAN with all electrons in 11 small molecules, the gradients at In, Ga and Zn were on average 10 to 12% too small with the usual potentials, and 2 to 4% with semicore ones, which free the next s and p shells. With either they were about 4% too small at O, and 3% too large at H. In four cells of amorphous InGaZnO₄, semicore potentials raised In's by 10%, Ga's by 9% and Zn's by 4%. No value here is corrected for that. In five defects' cells with the usual potentials, a cutoff of 600 eV or four k-points moved an element's in r²SCAN by under 1% on average. No larger cell was tried, and no second code has repeated a film.", "lab_check": "Against seven measured couplings of Zn, Ga and O in crystalline oxides and hydroxides, r²SCAN's median miss was 20%, which misses our bar of 15%, LAK's 20% and HSE06's 18%. r²SCAN's were 20 to 26% too small at three Ga, 43% at the one Zn, and up to 17% too large at three O. With semicore potentials, which we tried afterwards, its median miss was 18%. We found none at In or H, or in a film.", "series": "Quadrupole couplings: added H atoms in amorphous In–Ga oxide (In:Ga = 1:1)", "cell": {"name": "cell 1, site 140", "atoms_with_no_defect": "In36 Ga36 O108", "side_Å": 13.14, "film's_density_g/cm³": 6.02}, "charge": "−1", "hydrogen_is": "a hydroxyl", "atoms_within_4_Å_of_the_defect_or_described_below,_by_their_numbers_in_this_cell,_xyz_in_Å": "H 180: 0.00 0.00 0.00; O 140: 0.26 -0.06 -0.96; O 169: -0.46 0.16 1.54; Ga 65: -1.14 1.03 -1.81; Ga 54: -0.47 -1.89 -1.49; Ga 52: 1.39 0.28 2.01; O 135: -1.07 2.25 -0.33; O 113: -0.16 -2.56 0.21; Ga 45: -1.31 -1.45 1.98; In 24: 2.59 0.69 -1.01; O 133: 2.16 1.61 0.99; O 175: -1.74 -0.75 -2.31; In 0: -1.96 1.79 1.50; O 125: 2.14 -1.36 1.73; In 28: 0.69 3.13 0.32; O 152: -2.81 -1.48 0.95; O 118: 1.61 2.55 -1.50; Ga 44: 1.36 -3.12 1.42; O 123: 0.65 -2.17 -2.94; O 161: -0.18 1.49 -3.42; O 111: -0.04 -2.53 2.77; O 171: -0.20 3.06 2.31; O 158: -2.92 1.62 -1.98; Ga 47: 3.36 -1.85 -0.66; O 114: 1.08 0.79 3.74", "about_this_form": ["In r²SCAN this form's highest filled level lies over the conduction edge or within 0.3 eV of it, so in a larger cell the band may take its electrons.", "Its H is bonded as at charge +1, and metals nearby trap the two further electrons. Except in Ga-rich films with no In, such forms nearly always lie over their site's form at +1 in HSE06, even with the Fermi level at the conduction edge.", "The film doesn't go back once this defect is undone, so its changes include a lasting rearrangement."], "nuclei": [{"nucleus": "²H of atom 180", "is": "a hydroxyl's H", "neighbours_(and_how_many_O_each_metal_has)": "nearest O at 1.001 and 1.61 Å; its O has Ga at 1.98 Å (5 O), Ga at 2.04 Å (5 O), In at 2.44 Å (5 O)", "C_Q_MHz": {"r²SCAN": 0.186, "LAK": 0.183, "HSE06": 0.187}, "η": {"r²SCAN": 0.04, "LAK": 0.04, "HSE06": 0.04}}, {"nucleus": "¹⁷O of atom 140", "is": "a hydroxyl's O", "neighbours_(and_how_many_O_each_metal_has)": "Ga at 1.98 Å (5 O), Ga at 2.04 Å (5 O), In at 2.44 Å (5 O); H at 1.001 Å", "from_the_defect_Å": 1.0, "in_the_perfect_film": "Ga at 1.84 Å (4 O), Ga at 1.86 Å (4 O), In at 2.08 Å (6 O)", "moved_from_there_Å": 1.99, "in_the_perfect_film_in_r²SCAN": {"C_Q_MHz": 5.56, "η": 0.11}, "C_Q_MHz": {"r²SCAN": -4.0, "LAK": -4.36, "HSE06": -4.05}, "η": {"r²SCAN": 0.15, "LAK": 0.12, "HSE06": 0.12}}, {"nucleus": "¹¹⁵In of atom 24", "is": "a metal with a share of the trapped electrons", "neighbours": "O at 2.15, 2.24, 2.24, 2.30 and 2.44 Å; nearest metal Ga at 2.68 Å", "from_the_defect_Å": 2.86, "in_the_perfect_film": "O at 2.08, 2.13, 2.16, 2.18, 2.20 and 2.23 Å; nearest metal In at 3.21 Å", "moved_from_there_Å": 0.44, "s_electrons_gained_in_r²SCAN": 0.12, "in_the_perfect_film_in_r²SCAN": {"C_Q_MHz": -109, "η": 0.12}, "C_Q_MHz": {"r²SCAN": -298, "LAK": -311, "HSE06": -324}, "η": {"r²SCAN": 0.75, "LAK": 0.71, "HSE06": 0.71}}, {"nucleus": "⁷¹Ga of atom 47", "is": "a metal with a share of the trapped electrons", "neighbours": "O at 1.87, 1.88 and 2.03 Å; nearest metal In at 2.68 Å", "from_the_defect_Å": 3.89, "in_the_perfect_film": "O at 1.80, 1.84, 1.85 and 1.92 Å; nearest metal Ga at 2.88 Å", "moved_from_there_Å": 0.24, "s_electrons_gained_in_r²SCAN": 0.11, "in_the_perfect_film_in_r²SCAN": {"C_Q_MHz": -22.2, "η": 0.35}, "C_Q_MHz": {"r²SCAN": -23.5, "LAK": -25.7, "HSE06": -25.1}, "η": {"r²SCAN": 0.94, "LAK": 0.86, "HSE06": 0.9}}], "other_atoms_within_4_Å": {"columns": "the atom (and its neighbours), its distance from the defect in Å, C_Q in MHz in the perfect film in r²SCAN, the same here in r²SCAN, LAK and HSE06, and η here in r²SCAN", "rows": ["O 169 (InGa2) 1.61 5.18 4.02 3.80 4.22 0.59", "Ga 65 (5 O) 2.38 -19.4 16.1 16.1 16.4 0.31", "Ga 54 (5 O, was 4 O) 2.45 -21.3 -19.5 -19.7 -20.2 0.51", "Ga 52 (4 O) 2.46 11.6 16.5 16.7 16.9 0.44", "O 135 (In2Ga) 2.52 3.79 4.99 4.65 5.19 0.21", "O 113 (InGa2) 2.57 2.96 -3.12 -2.98 -3.22 0.43", "Ga 45 (4 O) 2.78 24.2 -25.6 -25.8 -26.6 0.81", "O 133 (In3Ga) 2.87 -2.75 -2.80 -2.70 -2.93 0.39", "O 175 (InGa2, was In2Ga2) 2.99 -2.84 4.65 4.38 4.81 0.64", "In 0 (6 O) 3.05 -237 -253 -249 -268 0.14", "O 125 (Ga3) 3.07 5.25 4.39 4.22 4.63 0.51", "In 28 (6 O) 3.23 249 262 260 273 0.58", "O 152 (In2Ga) 3.32 4.98 4.67 4.30 4.93 0.72", "O 118 (In2Ga, was In2Ga2) 3.36 -1.81 3.83 3.61 4.00 0.51", "Ga 44 (6 O) 3.69 -13.9 -10.0 -10.2 -10.3 0.38", "O 123 (In2Ga) 3.71 3.91 5.48 5.14 5.73 0.39", "O 161 (InGa3) 3.73 -1.56 2.71 2.61 2.82 0.97", "O 111 (Ga3) 3.75 4.99 4.65 4.31 4.89 0.42", "O 171 (In2Ga2) 3.84 -3.02 3.10 2.99 3.14 0.93", "O 158 (InGa2, was In2Ga2) 3.88 4.01 4.32 4.02 4.53 0.72", "O 114 (InGa2) 3.98 3.70 2.92 2.69 3.10 0.45"]}, "run_times": ["r²SCAN ground state, with core levels and field gradients, in VASP, 2 runs (180 to 181 atoms): 469 to 832 s each on 16 vCPUs (AMD EPYC).", "LAK ground state, with core levels and field gradients, in VASP (181 atoms): 856 s on 16 vCPUs (Intel Xeon).", "HSE06 ground state, with core levels and field gradients, in VASP (181 atoms): 3,609 s on 16 vCPUs (AMD EPYC)."]}